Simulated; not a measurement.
{"formula": "LaZn2Si2", "space_group": "P4/mmm", "property": "plasma frequency and Fermi velocity", "method": {"name": "r²SCAN", "program": "The DFT code and BoltzTraP2 26.3.1", "known_error": "In our tests on 28 metals, its plasma frequencies missed the measured ones by 13% in the median and were mostly too high, most of all in the magnets Fe and FeSn, at 1.7 and 2.6 times the measured."}, "notes": ["BoltzTraP2 interpolated the bands from 510 irreducible k-points. The sums over the Fermi surface are at 300 K, without spin–orbit coupling. The plasma frequency is Drude's, unscreened. All electrons are taken to have one mean free path λ, which isn't calculated. Correlations that make electrons heavier are left out."], "caution": "The crystal's structure or ground state is in some doubt; see the notes after the results.", "values": {"plasma_frequency_eV": 5.19, "rms_fermi_velocity_1e5_m_per_s": 8.36, "resistivity_times_mean_free_path_1e-16_ohm_m2": 15.8, "lowest_plasma_frequency_eV": 5.02, "highest_plasma_frequency_eV": 5.27, "resistivity_times_mean_free_path_along_best_axis_1e-16_ohm_m2": 15.2, "resistivity_times_mean_free_path_along_worst_axis_1e-16_ohm_m2": 17.2}, "structure": {"cell": {"a": 4.141, "c": 5.462}, "sites": [["La", "1a", 0, 0, 0], ["Zn", "2e", 0, 0.5, 0.5], ["Si", "2h", 0.5, 0.5, 0.2135]], "relaxed_in": "r²SCAN", "starting_structure": "a guess, made by putting other elements into another crystal's structure, and relaxing or resizing it with learned potentials"}, "ground_state": {"method": "r²SCAN", "program": "dft", "energy_above_hull_meV_per_atom": 81, "magnetic_order": "none"}, "notes_on_the_results": {"notes": ["The plasma frequency is 5.27 eV in the ab plane and 5.02 along c, with a root mean square of 5.19. On their own k-mesh, these sums have 0.28 states per eV and atom at the Fermi level.", "The resistivity times λ is 15.2 × 10⁻¹⁶ Ω m² in the ab plane and 17.2 along c, with a harmonic mean of 15.8.", "The remaining notes are on the crystal's structure and ground state.", "Another structure of this formula, one from Alexandria in space group I4/mmm, lies 48 meV per atom below the crystal."]}, "run_times": {"this_property": ["r²SCAN single point with band energies, 4 runs (5 atoms, 490 k-points): from 13 s (bands at 90 k-points) to 21 s (bands at 320 k-points) on 4 vCPUs (Intel Xeon), summing to 61 s.", "r²SCAN single point with band energies (5 atoms, 490 k-points, bands at 510 k-points): 9 s on 16 vCPUs (Intel Xeon).", "BoltzTraP2, band interpolation and Boltzmann transport, 3 runs (5 atoms, 4 bands): from 14 s (90 irreducible k-points) to 17 s (205 irreducible k-points) on 4 vCPUs (AMD EPYC), summing to 47 s.", "Together these used 9.6 vCPU-minutes."]}}